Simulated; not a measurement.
{"material": "amorphous Hf₅₆Si₃₉Y₅ oxide", "family": "amorphous high-κ oxides", "design": {"base": "Hf", "second": "Y", "second_percent": 5, "third": "Si", "third_percent": 39, "fourth": null, "fourth_percent": 0, "nitrogen": 0}, "nominal_atomic_percent": {"Hf": 18.82, "O": 66.39, "Si": 13.11, "Y": 1.68}, "method": "One cell of this glass, which learned potentials quenched from the melt and DFT then relaxed. One cell's values scatter about the glass's. Springs kept the hot anions from pairing. So fast a quench leaves more disorder than a real glass has, and the composition may really crystallise or unmix. VASP then calculated the cells in r²SCAN+rVV10 at one k-point, without spin. A cell counts as relaxed if no force is over 0.15 eV/Å. A learned potential proposes how the ions follow a strain or a field, and directions in which it slides are pinned. That can leave one cell's modulus a fifth too high. The moduli are Voigt's averages, an upper bound. Neighbours are counted within 1.32 times the cation's usual distance to its three nearest anions, and their means are over the cations. The mean bond length averages each kind of bond's median. The formation energy is from the elements' crystals and molecules, whose runs had their own cutoff and k-meshes, with no correction. The electrons' responses are plain r²SCAN's. The spectrum is of independent electrons on a finer mesh, with the empty bands raised by HSE06's shift. Tauc's line is fitted where α is 30,000 to 200,000 per cm, and no gap is given where it ends well below the cells' lowest transitions. The index is at 633 nm, from ε∞ in a finite field, with that spectrum's dispersion.", "check_against_measurements": {"summary": "Against measurements on dense films and bulk glasses of oxides and oxynitrides, this method's mean error, and its root-mean-square error in a change, were: density 1% low and 5% (45 cases); Young's modulus 18% low and 21% (29 cases); index 1% high and 3% (34 cases); dielectric constant κ 3% low and 37% (76 cases); Tauc gap 13% low and 23% (31 cases, and 1 with no value). Over amorphous materials of all sorts, they were 1% high and 2% for 50 bond lengths, and 1% high and 13% for 53 coordination numbers. No formation energy or thermal conductivity was compared.", "properties": {"density": {"bar": "met", "least_change_taken_as_resolved": "12%"}, "Young's modulus": {"bar": "missed, with an error in a change of 21% (23% among films), against a bar of 11% and 64% for predicting no change", "least_change_taken_as_resolved": "26%"}, "refractive index": {"bar": "missed, with an error in a change of 4.1% among films, against a bar of 3.5% and 19% for predicting no change", "least_change_taken_as_resolved": "7%"}, "dielectric constant κ": {"bar": "missed, with an error in a change of 37% (45% among films), against a bar of 15% and 90% for predicting no change", "least_change_taken_as_resolved": "57%"}, "Tauc gap": {"bar": "missed, with an error in a change of 23%, against a bar of 9% and 39% for predicting no change", "least_change_taken_as_resolved": "26%"}, "mean bond length": {"bar": "missed, with an error in a change of 2.7% among films, against a bar of 2% and 22% for predicting no change", "least_change_taken_as_resolved": "4%"}, "mean coordination number": {"bar": "missed, with an error in a change of 13% (15% among films), against a bar of 10% and 69% for predicting no change", "least_change_taken_as_resolved": "17%"}}}, "atoms_in_the_cell": {"Hf": 18, "O": 65, "Si": 13, "Y": 2}, "density_g_per_cm3": 6.279, "youngs_modulus_gpa": 105.909, "mean_coordination": 5.273, "mean_bond_length_angstrom": 1.974, "formation_energy_ev_per_atom": -3.408, "static_dielectric_constant": 11.895, "refractive_index": 1.845, "tauc_gap_ev": 5.924, "bulk_modulus_gpa": 97.583, "shear_modulus_gpa": 40.144, "electronic_dielectric_constant": 3.326, "hse06_gap_between_levels_at_gamma_ev": 5.754, "failures": [], "structure_from_the_learned_potential": {"cubic_cell_side_angstrom": 10.848, "positions_angstrom": {"Hf": [[1.076, 1.264, 6.514], [6.401, 1.679, 3.272], [3.808, 2.839, 1.001], [1.077, 1.911, 3.28], [0.78, 6.103, 5.504], [3.623, 1.571, 8.728], [10.324, 3.683, 0.946], [9.075, 6.246, 3.495], [6.681, 9.865, 8.912], [4.914, 0.23, 6.012], [2.555, 8.982, 9.44], [6.763, 7.202, 0.54], [6.904, 1.987, 10.494], [0.773, 0.932, 10.19], [8.296, 7.403, 6.847], [9.652, 3.045, 5.217], [9.329, 0.636, 1.92], [9.272, 2.165, 8.263]], "O": [[10.66, 9.885, 2.399], [9.469, 0.99, 6.094], [6.78, 8.408, 7.576], [7.056, 10.551, 5.732], [3.682, 4.117, 2.606], [1.124, 3.804, 2.29], [8.411, 5.764, 7.911], [3.3, 8.349, 7.791], [3.23, 4.518, 0.155], [2.378, 0.057, 8.918], [5.762, 8.811, 1.686], [6.433, 0.044, 0.06], [2.053, 5.211, 4.345], [3.378, 5.502, 8.718], [2.976, 1.541, 2.622], [5.234, 0.338, 8.002], [7.809, 7.361, 2.318], [5.695, 2.103, 5.302], [7.496, 5.638, 10.421], [7.546, 0.149, 2.8], [7.975, 3.021, 6.641], [3.93, 4.158, 6.741], [4.464, 9.185, 5.587], [4.935, 6.57, 10.78], [4.626, 6.677, 6.281], [0.861, 2.851, 5.014], [7.619, 3.107, 4.15], [4.164, 0.013, 1.243], [2.207, 7.682, 5.5], [1.94, 6.253, 1.979], [2.717, 9.619, 3.136], [4.939, 0.234, 3.743], [9.125, 9.548, 4.626], [10.84, 0.797, 8.33], [3.176, 1.092, 6.587], [0.593, 8.756, 8.857], [0.256, 1.652, 1.319], [7.778, 7.143, 4.962], [1.396, 5.245, 7.141], [8.435, 2.191, 0.984], [9.946, 10.446, 0.126], [2.236, 2.934, 8.154], [7.424, 8.553, 10.213], [5.769, 2.408, 1.58], [9.261, 4.783, 2.191], [6.18, 4.734, 5.674], [10.742, 7.178, 3.857], [5.944, 5.157, 8.216], [9.848, 1.831, 3.476], [7.769, 3.431, 9.241], [0.066, 7.79, 0.785], [7.802, 0.803, 8.963], [9.116, 9.525, 7.298], [10.546, 3.002, 7.04], [2.351, 7.039, 10.47], [10.417, 7.557, 6.693], [9.792, 5.055, 5.071], [10.326, 2.639, 9.963], [0.759, 9.955, 6.475], [2.526, 1.886, 10.585], [4.991, 2.472, 9.988], [4.678, 9.333, 10.03], [1.551, 9.928, 0.286], [1.295, 0.483, 4.609], [0.312, 5.268, 0.069]], "Si": [[0.137, 9.399, 0.88], [8.69, 10.443, 5.883], [3.592, 0.009, 2.766], [2.293, 4.89, 2.811], [5.258, 9.893, 0.602], [2.634, 4.446, 7.712], [3.605, 5.87, 10.268], [7.409, 5.023, 8.943], [1.094, 6.539, 0.631], [5.13, 5.249, 6.804], [6.804, 3.272, 5.58], [3.624, 7.959, 6.263], [10.761, 8.999, 7.439]], "Y": [[0.895, 9.199, 4.292], [7.01, 8.957, 3.737]]}}, "structure_relaxed_by_dft": {"cubic_cell_side_angstrom": 10.824, "positions_angstrom": {"Hf": [[1.073, 1.27, 6.516], [6.381, 1.682, 3.272], [3.813, 2.827, 0.993], [1.086, 1.887, 3.274], [0.775, 6.088, 5.485], [3.626, 1.526, 8.717], [10.317, 3.654, 0.965], [9.049, 6.236, 3.474], [6.84, 9.879, 8.788], [4.917, 0.215, 6.011], [2.53, 8.951, 9.428], [6.733, 7.21, 0.536], [6.885, 1.993, 10.47], [0.774, 0.928, 10.165], [8.281, 7.362, 6.769], [9.634, 3.036, 5.182], [9.295, 0.623, 1.916], [9.277, 2.234, 8.271]], "O": [[10.623, 9.868, 2.414], [9.484, 0.986, 6.026], [6.772, 8.359, 7.49], [7.034, 10.581, 5.785], [3.741, 4.144, 2.581], [1.179, 3.769, 2.272], [8.399, 5.753, 7.887], [3.248, 8.352, 7.746], [3.174, 4.484, 0.135], [2.327, 0.051, 8.884], [5.757, 8.829, 1.657], [6.385, 0.03, 10.75], [2.06, 5.184, 4.343], [3.368, 5.486, 8.687], [3.001, 1.571, 2.64], [5.251, 0.274, 8.014], [7.806, 7.368, 2.285], [5.68, 2.096, 5.314], [7.501, 5.656, 10.411], [7.521, 0.148, 2.815], [7.971, 3.008, 6.64], [3.92, 4.115, 6.741], [4.483, 9.141, 5.539], [4.915, 6.524, 10.781], [4.577, 6.643, 6.268], [0.858, 2.851, 4.987], [7.603, 3.1, 4.152], [4.222, 0.098, 1.248], [2.194, 7.67, 5.46], [1.947, 6.238, 1.979], [2.699, 9.623, 3.08], [4.936, 0.236, 3.757], [9.056, 9.464, 4.671], [10.788, 0.81, 8.315], [3.197, 1.075, 6.601], [0.531, 8.742, 8.885], [0.266, 1.625, 1.322], [7.714, 7.081, 4.9], [1.377, 5.217, 7.125], [8.433, 2.178, 0.964], [9.906, 10.412, 0.13], [2.223, 2.895, 8.149], [7.385, 8.541, 10.143], [5.796, 2.416, 1.563], [9.248, 4.731, 2.224], [6.172, 4.731, 5.679], [10.717, 7.167, 3.845], [5.921, 5.154, 8.22], [9.828, 1.834, 3.45], [7.743, 3.447, 9.238], [0.059, 7.766, 0.812], [7.85, 0.856, 8.926], [9.051, 9.536, 7.339], [10.55, 2.991, 7.002], [2.325, 7.008, 10.436], [10.385, 7.568, 6.675], [9.764, 5.063, 5.077], [10.348, 2.671, 9.952], [0.728, 9.947, 6.482], [2.538, 1.849, 10.571], [4.98, 2.479, 9.958], [4.515, 9.255, 10.064], [1.546, 9.908, 0.304], [1.342, 0.482, 4.62], [0.282, 5.253, 0.09]], "Si": [[0.131, 9.374, 0.89], [8.664, 10.432, 5.887], [3.605, 0.032, 2.755], [2.327, 4.877, 2.806], [5.222, 9.88, 0.548], [2.613, 4.412, 7.703], [3.582, 5.842, 10.246], [7.392, 5.038, 8.932], [1.086, 6.516, 0.636], [5.103, 5.231, 6.806], [6.79, 3.265, 5.587], [3.61, 7.944, 6.234], [10.708, 9.0, 7.46]], "Y": [[0.903, 9.182, 4.291], [6.946, 8.906, 3.725]]}}, "run_times": ["melt and quench on the learned potential PET-MAD-S 1.6 (with VASP's single points, to correct its pressure), 6 runs (98 to 101 atoms): 5,894 to 10,644 s each on 4 vCPUs (AMD EPYC).", "r²SCAN+rVV10 relaxation in VASP, 6 runs (98 to 101 atoms): 284 to 994 s each on 16 vCPUs (AMD EPYC, Intel Xeon).", "r²SCAN response to a field in VASP, 4 runs (98 to 101 atoms): 1,356 to 2,168 s each on 16 vCPUs (AMD EPYC, Intel Xeon).", "r²SCAN+rVV10 force constants in VASP, 4 runs (98 to 101 atoms): 772 to 1,428 s each on 16 vCPUs (AMD EPYC).", "r²SCAN+rVV10 elastic constants in VASP, 6 runs (98 to 101 atoms): 463 to 1,223 s each on 16 vCPUs (AMD EPYC, Intel Xeon).", "HSE06 levels in VASP, 4 runs (98 to 101 atoms): 163 to 280 s each on 16 vCPUs (AMD EPYC, Intel Xeon).", "r²SCAN optical spectrum in VASP, 4 runs (98 to 101 atoms): 575 to 790 s each on 16 vCPUs (AMD EPYC, Intel Xeon)."]}